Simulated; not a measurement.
{"formula": "FeSO4", "space_group": "Pnma", "property": "surface energy and band edges", "of": {"face": "(1 0 0)", "termination": "half a plane of Fe, with 3 O at 1.09 Å beneath it as cut"}, "method": {"name": "r²SCAN+U (U = 2.5 eV on Fe) on a slab, with HSE06 for the band edges that are marked so", "program": "dft", "known_error": "Magnets with a gap are untested, and on ten faces of other crystals ionisation energies were on average 0.8 eV too low in r²SCAN and 0.4 eV off in HSE06, and up to 1.7 and 1.1 too low. No slab in those tests had a U."}, "notes": ["The slab was started in the crystal's magnetic order, and no other was tried at the face.", "The band edges are the crystal's own, and leave out the face's states in the gap.", "The moments are sizes, for each element's outermost atoms, however deep those lie. Each is within a sphere whose radius is about 0.4 of its atom's shortest bond, so a change in that bond at the face changes the value by that alone.", "The cut leaves half of one plane on each side, and a face that ends in a whole plane can have very different values.", "The cut breaks 18.4 Fe–O (2.02 to 2.29 Å) bonds per nm², for the two new faces together.", "The slab is bare and stoichiometric. A learned potential (PET-OMat) chose its cut and starting positions, from which r²SCAN+U relaxed it, with its middle held. A reconstruction may have been missed.", "The remaining notes are on the crystal's structure and ground state.", "In our tests on oxides, the gap in r²SCAN with a U missed measured ones by 0.5 eV on average, and was about as often too wide as too narrow.", "r²SCAN+U can choose the wrong magnetic order, or give one to a crystal that really has none."], "caution": "Some of these results are doubtful; see the notes after them.", "values": {"surface_energy_J_per_m2": 0.81, "ionisation_energy_eV": 6.14, "electron_affinity_eV": 2.61, "ionisation_energy_hse06_eV": 6.38, "electron_affinity_hse06_eV": 2.13, "gap_at_face_eV": 3.2, "empty_surface_states_below_conduction_bottom_eV": 0.33, "tensile_surface_stress_averaged_over_directions_N_per_m": -1.0, "outer_atoms_move_out_from_slab_middle_A": {"Fe": -1.0}, "moment_within_spheres_of_topmost_atoms_μB": {"Fe": 3.28}, "their_moment_within_spheres_in_the_crystal_μB": {"Fe": 3.44}}, "structure": {"cell": {"a": 8.752, "b": 6.8, "c": 4.808}, "sites": [["Fe", "4a", 0, 0, 0], ["S", "4c", 0.1777, 0.25, 0.4769], ["O", "4c", 0.1217, 0.25, 0.7682], ["O", "4c", 0.3488, 0.25, 0.4685], ["O", "8d", 0.1255, 0.0701, 0.3377]], "relaxed_in": "r²SCAN+U (U = 2.5 eV on Fe)", "starting_structure": "a measured one from the Crystallography Open Database", "slab": {"atoms": 72, "thickness_A": 26.3, "surface_cell": {"a": 4.81, "b": 6.8, "gamma": 90.0}}}, "ground_state": {"method": "r²SCAN+U", "program": "dft", "energy_above_hull_meV_per_atom": 0, "magnetic_order": "antiferromagnetic"}, "notes_on_the_results": {"notes": ["Those differ slightly, which adds to the error of any difference between the runs, and can by itself fail a check.", "Relaxing moves Fe atoms by up to 1.0 Å, so the values are of a face that has rearranged, and may no longer end as it was cut.", "In HSE06 the crystal and the slab may have their open shells in different states, so its band edges are less sure.", "In the slab's middle, the orbitals that have a U started from the crystal's own filling. Near its faces they went on from a thinner slab's, which had started from that too. The free atoms were slightly shaken. Some or all of the outer Fe ions ended in another filling than the crystal's. The outer ions' other fillings weren't searched, and one may lie lower.", "Another cut of this face gives 0.74 J/m²."]}, "run_times": {"this_property": ["The learned potential PET-OMat, first guess at the structure, which DFT may not use (24 atoms): 12 s on 4 vCPUs (AMD EPYC).", "The learned potential PET-OMat, screening and relaxations of candidate slabs, 4 runs: from 2.9 min (at most 96 atoms, 1 face) to 12 min (at most 96 atoms, 12 faces) on 16 vCPUs (AMD EPYC), summing to 25 min.", "r²SCAN+U relaxation in a fixed cell, 10 runs (spin-polarised): from 39 s (24 atoms, 45 k-points, 6 steps) to 4.3 min (48 atoms, 12 k-points, cell with vacuum, 9 steps) on 16 vCPUs (AMD EPYC), summing to 21 min.", "r²SCAN+U single point, 15 runs (spin-polarised): from 10 s (24 atoms, 45 k-points) to 2.5 min (120 atoms, 9 k-points, cell with vacuum) on 16 vCPUs (AMD EPYC), summing to 12 min.", "r²SCAN+U single point with band energies, 5 runs (spin-polarised): from 9 s (24 atoms, 45 k-points, bands at 1 k-point) to 6.5 min (120 atoms, 9 k-points, bands at 20 k-points, cell with vacuum) on 16 vCPUs (AMD EPYC), summing to 15 min.", "r²SCAN+U single point with band energies (24 atoms, 24 k-points, bands at 1 k-point, spin-polarised): 20 s on 4 vCPUs (AMD EPYC).", "HSE06 single point (24 atoms, 24 k-points, spin-polarised): 51 s on 16 vCPUs (AMD EPYC).", "HSE06 single point, with its SCF unconverged (72 atoms, 4 k-points, spin-polarised, cell with vacuum): 8.8 min on 32 vCPUs (AMD EPYC).", "HSE06 single point (72 atoms, 4 k-points, spin-polarised, cell with vacuum): 1.7 h on 32 vCPUs (AMD EPYC).", "HSE06 single point, 3 runs (48 atoms, 6 k-points, spin-polarised, cell with vacuum): 45 to 53 min each on 16 vCPUs (AMD EPYC), summing to 2.5 h.", "r²SCAN+U relaxation in a fixed cell, with its SCF unconverged (48 atoms, 8 k-points, spin-polarised, cell with vacuum): 6.8 min on 16 vCPUs (AMD EPYC).", "r²SCAN+U relaxation in a fixed cell (48 atoms, 8 k-points, spin-polarised, cell with vacuum, 9 steps): 24 min on 32 vCPUs (AMD EPYC).", "Together these used 132 vCPU-hours.", "These runs were for 4 cuts of its faces together."]}}